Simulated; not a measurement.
{"material": "amorphous Ti₀.₆B₀.₄O₁.₃₁N₀.₃₃ on GaN", "family": "amorphous insulators on GaN and silicon carbide", "design": {"channel": "GaN", "host": "Ti", "guest": "B", "share": 0.4, "nitrogen": 0.2}, "what": "one periodic stack of amorphous Ti₀.₆B₀.₄O₁.₃₁N₀.₃₃ and GaN(0001), with two interfaces", "formula": "Ga120Ti28B19H18N137O68", "method": "Quenched from the melt with the learned potential PET-MAD, and partly relaxed in r²SCAN with the channel's inner planes held. The barriers use this stack's line-up, HSE06 edges for the channel, and dielectric-dependent PBE0 edges for the vibrating glass. The channel is two mirrored halves, whose backs are capped with hydrogen and face each other across a gap.", "check_against_measurements": {"summary": "Barriers for holes were compared with 18 photoemission values from three groups, mostly of simple oxides on GaN. A change of insulator within one group's values was 0.63 eV off, against 1.03 eV for predicting no change, but among the metal oxides alone it was hardly better than predicting no change. Barriers for electrons failed the same check (1.6 eV off, no better than no change), and oxynitrides, the interface's own dipole and the other properties are unchecked.", "properties": {"barrier for holes": {"bar": "missed, with an error in a change of 0.63 eV, where 0.5 was allowed and predicting no change gives 1.03", "least_change_taken_as_resolved": "0.65 eV"}}, "failed": {"barrier for electrons": "an error in a change of 1.63 eV, against a bar of 0.50 and 1.60 for predicting no change"}}, "known_limit": "Against 12 measured cases on GaN and SiC, ten of this method's conduction edges were within about 0.8 eV, as often high as low. MgO's was about 3 eV too low, and that of an oxide of Al and Ti 1.5 eV too high. So a change in the barrier for electrons between insulators was no better than predicting none.", "caveats": ["By our own rule, a cell is partly crystallised if its cations' strongest Bragg peak is over half a perfect crystal's. Glassy ones have 0.15 to 0.4 of it, and some lie between.", "The hybrid's gaps of these glasses can miss those of real films by about 2 eV either way. Silica's is 9.9 eV against a measured 8.9 (Afanas'ev and Stesmans, 2000), and MgO's barriers on GaN are 2.3 eV for holes and 0.1 for electrons, against a measured 1.2 and 2.8 (Supardan and colleagues, 2019)."], "against_photoemission": "This very pair wasn't compared. In the check's TiO₂ on GaN, the insulator's conduction edge over the channel's valence edge is 0.53 eV above one group's measured value, and the barrier for holes is 0.34 eV above one group's measured value. Nitrogen moves the valence edge, and this design may miss by another amount.", "quench_ps": 14.1, "partly_crystallised": false, "strongest_bragg_peak_of_the_cations": 0.171, "barriers_ev": {"electrons": 1.158, "holes": 0.017}, "r2scan_gap_at_one_k_point_ev": 1.398, "largest_force_left_ev_angstrom": 0.116, "structure_from_learned_potential": {"lattice_angstrom": [[9.567, 5.524, 0.0], [-9.567, 5.524, 0.0], [0.0, 0.0, 47.008]], "sites_fractional": [["Ga", 0.0005, 0.5023, 0.5964], ["Ga", 0.162, 0.8418, 0.5951], ["Ga", 0.0049, 0.9825, 0.6004], ["Ga", 0.16, 0.3336, 0.5951], ["Ga", 0.3301, 0.6656, 0.5929], ["Ga", 0.3378, 0.1597, 0.6003], ["Ga", 0.4788, 0.4852, 0.5975], ["Ga", 0.6637, 0.8289, 0.5979], ["Ga", 0.4987, 0.9944, 0.5944], ["Ga", 0.6659, 0.3386, 0.5949], ["Ga", 0.8265, 0.6742, 0.5964], ["Ga", 0.8292, 0.1648, 0.5977], ["N", 0.165, 0.6732, 0.5833], ["N", 0.3356, 0.9983, 0.5821], ["N", 0.1668, 0.1646, 0.5868], ["N", 0.3238, 0.4965, 0.5812], ["N", 0.5019, 0.8312, 0.5818], ["N", 0.4945, 0.329, 0.5832], ["N", 0.6498, 0.6544, 0.5843], ["N", 0.837, 0.9977, 0.5861], ["N", 0.6646, 0.1667, 0.583], ["N", 0.8346, 0.5076, 0.5844], ["N", 0.9921, 0.8251, 0.5802], ["N", 0.9931, 0.3309, 0.5828], ["Ga", 0.1661, 0.6681, 0.5414], ["Ga", 0.3338, 0.0005, 0.5411], ["Ga", 0.1669, 0.1653, 0.5432], ["Ga", 0.3329, 0.4993, 0.5405], ["Ga", 0.5013, 0.8336, 0.5408], ["Ga", 0.4984, 0.3322, 0.5419], ["Ga", 0.6639, 0.6647, 0.5422], ["Ga", 0.8347, 0.9997, 0.5431], ["Ga", 0.6669, 0.1667, 0.5415], ["Ga", 0.834, 0.502, 0.5419], ["Ga", 0.9989, 0.8328, 0.5402], ["Ga", 0.9989, 0.3327, 0.5414], ["N", 0.0, 0.5, 0.528], ["N", 0.1667, 0.8333, 0.528], ["N", 0.0, 0.0, 0.528], ["N", 0.1667, 0.3333, 0.528], ["N", 0.3333, 0.6667, 0.528], ["N", 0.3333, 0.1667, 0.528], ["N", 0.5, 0.5, 0.528], ["N", 0.6667, 0.8333, 0.528], ["N", 0.5, 0.0, 0.528], ["N", 0.6667, 0.3333, 0.528], ["N", 0.8333, 0.6667, 0.528], ["N", 0.8333, 0.1667, 0.528], ["Ga", 0.0, 0.5, 0.4864], ["Ga", 0.1667, 0.8333, 0.4864], ["Ga", 0.0, 0.0, 0.4864], ["Ga", 0.1667, 0.3333, 0.4864], ["Ga", 0.3333, 0.6667, 0.4864], ["Ga", 0.3333, 0.1667, 0.4864], ["Ga", 0.5, 0.5, 0.4864], ["Ga", 0.6667, 0.8333, 0.4864], ["Ga", 0.5, 0.0, 0.4864], ["Ga", 0.6667, 0.3333, 0.4864], ["Ga", 0.8333, 0.6667, 0.4864], ["Ga", 0.8333, 0.1667, 0.4864], ["N", 0.1667, 0.6667, 0.4727], ["N", 0.3333, 1.0, 0.4727], ["N", 0.1667, 0.1667, 0.4727], ["N", 0.3333, 0.5, 0.4727], ["N", 0.5, 0.8333, 0.4727], ["N", 0.5, 0.3333, 0.4727], ["N", 0.6667, 0.6667, 0.4727], ["N", 0.8333, 1.0, 0.4727], ["N", 0.6667, 0.1667, 0.4727], ["N", 0.8333, 0.5, 0.4727], ["N", 0.0, 0.8333, 0.4727], ["N", 1.0, 0.3333, 0.4727], ["Ga", 0.1667, 0.6667, 0.4311], ["Ga", 0.3333, 1.0, 0.4311], ["Ga", 0.1667, 0.1667, 0.4311], ["Ga", 0.3333, 0.5, 0.4311], ["Ga", 0.5, 0.8333, 0.4311], ["Ga", 0.5, 0.3333, 0.4311], ["Ga", 0.6667, 0.6667, 0.4311], ["Ga", 0.8333, 1.0, 0.4311], ["Ga", 0.6667, 0.1667, 0.4311], ["Ga", 0.8333, 0.5, 0.4311], ["Ga", 0.0, 0.8333, 0.4311], ["Ga", 1.0, 0.3333, 0.4311], ["N", 0.0, 0.5, 0.4175], ["N", 0.1667, 0.8333, 0.4175], ["N", 0.0, 0.0, 0.4175], ["N", 0.1667, 0.3333, 0.4175], ["N", 0.3333, 0.6667, 0.4175], ["N", 0.3333, 0.1667, 0.4175], ["N", 0.5, 0.5, 0.4175], ["N", 0.6667, 0.8333, 0.4175], ["N", 0.5, 0.0, 0.4175], ["N", 0.6667, 0.3333, 0.4175], ["N", 0.8333, 0.6667, 0.4175], ["N", 0.8333, 0.1667, 0.4175], ["Ga", 0.0, 0.5, 0.3759], ["Ga", 0.1667, 0.8333, 0.3759], ["Ga", 0.0, 0.0, 0.3759], ["Ga", 0.1667, 0.3333, 0.3759], ["Ga", 0.3333, 0.6667, 0.3759], ["Ga", 0.3333, 0.1667, 0.3759], ["Ga", 0.5, 0.5, 0.3759], ["Ga", 0.6667, 0.8333, 0.3759], ["Ga", 0.5, 0.0, 0.3759], ["Ga", 0.6667, 0.3333, 0.3759], ["Ga", 0.8333, 0.6667, 0.3759], ["Ga", 0.8333, 0.1667, 0.3759], ["N", 0.1667, 0.6667, 0.3622], ["N", 0.3333, 1.0, 0.3622], ["N", 0.1667, 0.1667, 0.3622], ["N", 0.3333, 0.5, 0.3622], ["N", 0.5, 0.8333, 0.3622], ["N", 0.5, 0.3333, 0.3622], ["N", 0.6667, 0.6667, 0.3622], ["N", 0.8333, 1.0, 0.3622], ["N", 0.6667, 0.1667, 0.3622], ["N", 0.8333, 0.5, 0.3622], ["N", 0.0, 0.8333, 0.3622], ["N", 1.0, 0.3333, 0.3622], ["H", 0.3333, 1.0, 0.3406], ["H", 0.1667, 0.1667, 0.3406], ["H", 0.3333, 0.5, 0.3406], ["H", 0.5, 0.8333, 0.3406], ["H", 0.6667, 0.6667, 0.3406], ["H", 0.6667, 0.1667, 0.3406], ["H", 0.8333, 0.5, 0.3406], ["H", 0.0, 0.8333, 0.3406], ["H", 1.0, 0.3333, 0.3406], ["Ga", 0.0071, 0.5142, 0.9989], ["Ga", 0.1733, 0.8418, 0.0035], ["Ga", 0.0029, 0.0028, 0.0016], ["Ga", 0.1713, 0.3373, 0.0008], ["Ga", 0.3349, 0.673, 0.0014], ["Ga", 0.3383, 0.1707, 0.0003], ["Ga", 0.5023, 0.5042, 0.9998], ["Ga", 0.6666, 0.8351, 0.002], ["Ga", 0.5035, 0.0019, 0.0008], ["Ga", 0.669, 0.336, 0.9999], ["Ga", 0.8342, 0.6689, 0.9996], ["Ga", 0.8353, 0.1698, 0.9997], ["N", 0.1706, 0.6729, 0.015], ["N", 0.3416, 0.0085, 0.0151], ["N", 0.1706, 0.17, 0.0141], ["N", 0.3359, 0.5052, 0.0138], ["N", 0.5003, 0.8371, 0.0152], ["N", 0.5029, 0.3384, 0.0133], ["N", 0.6685, 0.6682, 0.0139], ["N", 0.8365, 0.0039, 0.0137], ["N", 0.6705, 0.17, 0.0138], ["N", 0.8352, 0.5029, 0.0135], ["N", 0.0005, 0.8341, 0.014], ["N", 0.003, 0.3406, 0.0113], ["Ga", 0.167, 0.6667, 0.056], ["Ga", 0.3353, 0.0018, 0.0561], ["Ga", 0.1677, 0.1671, 0.0556], ["Ga", 0.3342, 0.5009, 0.0554], ["Ga", 0.4996, 0.8339, 0.056], ["Ga", 0.5006, 0.3341, 0.0551], ["Ga", 0.6669, 0.6663, 0.0553], ["Ga", 0.8338, 0.0007, 0.0554], ["Ga", 0.6672, 0.1671, 0.0553], ["Ga", 0.8336, 0.5003, 0.055], ["Ga", 0.9993, 0.8327, 0.0556], ["Ga", 0.0002, 0.3346, 0.0545], ["N", 0.0, 0.5, 0.0689], ["N", 0.1667, 0.8333, 0.0689], ["N", 0.0, 0.0, 0.0689], ["N", 0.1667, 0.3333, 0.0689], ["N", 0.3333, 0.6667, 0.0689], ["N", 0.3333, 0.1667, 0.0689], ["N", 0.5, 0.5, 0.0689], ["N", 0.6667, 0.8333, 0.0689], ["N", 0.5, 0.0, 0.0689], ["N", 0.6667, 0.3333, 0.0689], ["N", 0.8333, 0.6667, 0.0689], ["N", 0.8333, 0.1667, 0.0689], ["Ga", 0.0, 0.5, 0.1105], ["Ga", 0.1667, 0.8333, 0.1105], ["Ga", 0.0, 0.0, 0.1105], ["Ga", 0.1667, 0.3333, 0.1105], ["Ga", 0.3333, 0.6667, 0.1105], ["Ga", 0.3333, 0.1667, 0.1105], ["Ga", 0.5, 0.5, 0.1105], ["Ga", 0.6667, 0.8333, 0.1105], ["Ga", 0.5, 0.0, 0.1105], ["Ga", 0.6667, 0.3333, 0.1105], ["Ga", 0.8333, 0.6667, 0.1105], ["Ga", 0.8333, 0.1667, 0.1105], ["N", 0.1667, 0.6667, 0.1241], ["N", 0.3333, 1.0, 0.1241], ["N", 0.1667, 0.1667, 0.1241], ["N", 0.3333, 0.5, 0.1241], ["N", 0.5, 0.8333, 0.1241], ["N", 0.5, 0.3333, 0.1241], ["N", 0.6667, 0.6667, 0.1241], ["N", 0.8333, 1.0, 0.1241], ["N", 0.6667, 0.1667, 0.1241], ["N", 0.8333, 0.5, 0.1241], ["N", 0.0, 0.8333, 0.1241], ["N", 1.0, 0.3333, 0.1241], ["Ga", 0.1667, 0.6667, 0.1657], ["Ga", 0.3333, 1.0, 0.1657], ["Ga", 0.1667, 0.1667, 0.1657], ["Ga", 0.3333, 0.5, 0.1657], ["Ga", 0.5, 0.8333, 0.1657], ["Ga", 0.5, 0.3333, 0.1657], ["Ga", 0.6667, 0.6667, 0.1657], ["Ga", 0.8333, 1.0, 0.1657], ["Ga", 0.6667, 0.1667, 0.1657], ["Ga", 0.8333, 0.5, 0.1657], ["Ga", 0.0, 0.8333, 0.1657], ["Ga", 1.0, 0.3333, 0.1657], ["N", 0.0, 0.5, 0.1794], ["N", 0.1667, 0.8333, 0.1794], ["N", 0.0, 0.0, 0.1794], ["N", 0.1667, 0.3333, 0.1794], ["N", 0.3333, 0.6667, 0.1794], ["N", 0.3333, 0.1667, 0.1794], ["N", 0.5, 0.5, 0.1794], ["N", 0.6667, 0.8333, 0.1794], ["N", 0.5, 0.0, 0.1794], ["N", 0.6667, 0.3333, 0.1794], ["N", 0.8333, 0.6667, 0.1794], ["N", 0.8333, 0.1667, 0.1794], ["Ga", 0.0, 0.5, 0.221], ["Ga", 0.1667, 0.8333, 0.221], ["Ga", 0.0, 0.0, 0.221], ["Ga", 0.1667, 0.3333, 0.221], ["Ga", 0.3333, 0.6667, 0.221], ["Ga", 0.3333, 0.1667, 0.221], ["Ga", 0.5, 0.5, 0.221], ["Ga", 0.6667, 0.8333, 0.221], ["Ga", 0.5, 0.0, 0.221], ["Ga", 0.6667, 0.3333, 0.221], ["Ga", 0.8333, 0.6667, 0.221], ["Ga", 0.8333, 0.1667, 0.221], ["N", 0.1667, 0.6667, 0.2346], ["N", 0.3333, 1.0, 0.2346], ["N", 0.1667, 0.1667, 0.2346], ["N", 0.3333, 0.5, 0.2346], ["N", 0.5, 0.8333, 0.2346], ["N", 0.5, 0.3333, 0.2346], ["N", 0.6667, 0.6667, 0.2346], ["N", 0.8333, 1.0, 0.2346], ["N", 0.6667, 0.1667, 0.2346], ["N", 0.8333, 0.5, 0.2346], ["N", 0.0, 0.8333, 0.2346], ["N", 1.0, 0.3333, 0.2346], ["H", 0.3333, 1.0, 0.2563], ["H", 0.1667, 0.1667, 0.2563], ["H", 0.3333, 0.5, 0.2563], ["H", 0.5, 0.8333, 0.2563], ["H", 0.6667, 0.6667, 0.2563], ["H", 0.6667, 0.1667, 0.2563], ["H", 0.8333, 0.5, 0.2563], ["H", 0.0, 0.8333, 0.2563], ["H", 1.0, 0.3333, 0.2563], ["O", 0.9686, 0.0327, 0.7247], ["B", 0.883, 0.2185, 0.9349], ["Ti", 0.944, 0.8087, 0.687], ["O", 0.5197, 0.2001, 0.7288], ["O", 0.3433, 0.0028, 0.9076], ["O", 0.3608, 0.3288, 0.8595], ["O", 0.4006, 0.7185, 0.689], ["Ti", 0.0661, 0.1856, 0.8918], ["O", 0.2491, 0.2844, 0.672], ["O", 0.632, 0.124, 0.9133], ["O", 0.4698, 0.0732, 0.7733], ["O", 0.8255, 0.1393, 0.9596], ["O", 0.6549, 0.5797, 0.8172], ["N", 0.357, 0.5902, 0.8558], ["O", 0.6272, 0.7253, 0.8692], ["N", 0.9753, 0.6801, 0.6725], ["Ti", 0.7665, 0.1629, 0.885], ["Ti", 0.1526, 0.7383, 0.9406], ["O", 0.503, 0.3056, 0.8243], ["B", 0.1533, 0.4263, 0.7032], ["O", 0.9562, 0.099, 0.6668], ["B", 0.4529, 0.9922, 0.7971], ["Ti", 0.5279, 0.4134, 0.7909], ["O", 0.3551, 0.6638, 0.6316], ["O", 0.1965, 0.3294, 0.9619], ["N", 0.0621, 0.8316, 0.9227], ["O", 0.6226, 0.1833, 0.6856], ["B", 0.7476, 0.7931, 0.6485], ["O", 0.5215, 0.9806, 0.6346], ["B", 0.3155, 0.8785, 0.8927], ["O", 0.768, 0.7798, 0.6762], ["O", 0.2514, 0.175, 0.7229], ["O", 0.7208, 0.0079, 0.8656], ["O", 0.8832, 0.7972, 0.8457], ["Ti", 0.2422, 0.5593, 0.8856], ["B", 0.3724, 0.0053, 0.8478], ["O", 0.8413, 0.7967, 0.6279], ["O", 0.5051, 0.6813, 0.7279], ["Ti", 0.8708, 0.8729, 0.7522], ["O", 0.9108, 0.8081, 0.7855], ["O", 0.6596, 0.381, 0.7751], ["N", 0.1521, 0.1847, 0.8184], ["Ti", 0.5328, 0.1792, 0.9403], ["O", 0.8136, 0.6563, 0.96], ["O", 0.7825, 0.223, 0.7375], ["O", 0.9023, 0.3478, 0.9307], ["B", 0.6444, 0.7787, 0.8964], ["N", 0.0876, 0.411, 0.8209], ["O", 0.6597, 0.8214, 0.8201], ["Ti", 0.791, 0.8964, 0.8495], ["O", 0.3998, 0.4127, 0.6333], ["O", 0.5234, 0.5258, 0.7616], ["O", 0.526, 0.0167, 0.9607], ["N", 0.1443, 0.3607, 0.8783], ["B", 0.2807, 0.3603, 0.6483], ["O", 0.4013, 0.1367, 0.637], ["B", 0.3897, 0.6343, 0.7119], ["O", 0.8321, 0.3126, 0.8621], ["O", 0.7761, 0.8182, 0.9075], ["Ti", 0.3365, 0.1154, 0.7478], ["O", 0.3734, 0.998, 0.8192], ["Ti", 0.4656, 0.6692, 0.9432], ["Ti", 0.867, 0.7317, 0.9243], ["B", 0.5783, 0.6352, 0.7437], ["O", 0.3277, 0.6839, 0.9614], ["O", 0.11, 0.9837, 0.6798], ["O", 0.8278, 0.5618, 0.9103], ["Ti", 0.9761, 0.4661, 0.8435], ["Ti", 0.6478, 0.9634, 0.9394], ["O", 0.3376, 0.8872, 0.8643], ["Ti", 0.6593, 0.2237, 0.763], ["O", 0.4788, 0.5045, 0.9597], ["O", 0.9216, 0.5717, 0.8229], ["N", 0.3366, 0.2325, 0.7781], ["O", 0.2722, 0.5102, 0.7186], ["B", 0.2346, 0.2005, 0.7966], ["O", 0.7281, 0.1724, 0.7937], ["B", 0.1037, 0.4512, 0.6498], ["Ti", 0.8494, 0.685, 0.8151], ["Ti", 0.1652, 0.0104, 0.9412], ["O", 0.6375, 0.8108, 0.6388], ["O", 0.517, 0.916, 0.7982], ["N", 0.02, 0.2782, 0.7714], ["Ti", 0.6292, 0.1768, 0.6477], ["O", 0.1917, 0.1711, 0.9175], ["O", 0.2059, 0.9282, 0.7493], ["B", 0.5057, 0.1468, 0.7019], ["O", 0.377, 0.0551, 0.6918], ["B", 0.0206, 0.1012, 0.8311], ["O", 0.165, 0.3761, 0.636], ["O", 0.8894, 0.0418, 0.8195], ["B", 0.8814, 0.1361, 0.654], ["N", 0.0187, 0.5819, 0.9604], ["O", 0.268, 0.7555, 0.9075], ["O", 0.9853, 0.8014, 0.7268], ["B", 0.1198, 0.823, 0.7313], ["O", 0.2201, 0.8877, 0.965], ["N", 0.6679, 0.331, 0.9591], ["Ti", 0.2637, 0.994, 0.6585], ["O", 0.3389, 0.5074, 0.9177], ["O", 0.045, 0.5101, 0.634], ["O", 0.4663, 0.2474, 0.9101], ["B", 0.0533, 0.3482, 0.7953], ["B", 0.425, 0.2623, 0.8477], ["O", 0.27, 0.8251, 0.6576], ["O", 0.3517, 0.1694, 0.9599], ["Ti", 0.9161, 0.17, 0.7424], ["Ti", 0.444, 0.8024, 0.654], ["O", 0.6775, 0.3418, 0.6339], ["Ti", 0.5254, 0.6406, 0.8331], ["O", 0.0321, 0.9998, 0.9628], ["N", 0.6269, 0.8255, 0.9633], ["N", 0.4003, 0.132, 0.8625], ["Ti", 0.3252, 0.3552, 0.9376], ["O", 0.1622, 0.743, 0.7169], ["O", 0.0677, 0.2891, 0.7121], ["N", 0.806, 0.1741, 0.6382], ["O", 0.0068, 0.0659, 0.8603], ["N", 0.1166, 0.481, 0.6792], ["Ti", 0.2535, 0.3977, 0.8408], ["Ti", 0.1182, 0.1507, 0.6986], ["Ti", 0.8419, 0.4713, 0.9413], ["O", 0.3981, 0.4851, 0.8122], ["N", 0.5473, 0.8021, 0.9127], ["O", 0.0906, 0.5719, 0.871], ["O", 0.721, 0.7165, 0.7407], ["N", 0.7893, 0.9839, 0.7632], ["Ti", 0.7157, 0.0011, 0.7962], ["B", 0.4022, 0.1338, 0.8925], ["O", 0.1411, 0.9513, 0.6249], ["Ti", 0.1272, 0.6684, 0.6803], ["N", 0.894, 0.1425, 0.911]]}, "structure_after_r2scan": {"lattice_angstrom": [[9.567, 5.524, 0.0], [-9.567, 5.524, 0.0], [0.0, 0.0, 47.008]], "sites_fractional": [["Ga", 0.0014, 0.5019, 0.5966], ["Ga", 0.1616, 0.8401, 0.5952], ["Ga", 0.0025, 0.9778, 0.6008], ["Ga", 0.1607, 0.333, 0.5953], ["Ga", 0.331, 0.6654, 0.5934], ["Ga", 0.3361, 0.1605, 0.5998], ["Ga", 0.4794, 0.485, 0.5975], ["Ga", 0.6639, 0.8292, 0.5978], ["Ga", 0.4985, 0.9955, 0.5949], ["Ga", 0.6649, 0.3358, 0.5954], ["Ga", 0.8267, 0.6737, 0.5962], ["Ga", 0.8317, 0.1642, 0.597], ["N", 0.1659, 0.6724, 0.5833], ["N", 0.3352, 0.9982, 0.5821], ["N", 0.1647, 0.1625, 0.5868], ["N", 0.3243, 0.4963, 0.5812], ["N", 0.5017, 0.832, 0.582], ["N", 0.4956, 0.3293, 0.5831], ["N", 0.6498, 0.6543, 0.5843], ["N", 0.8366, 0.9966, 0.5855], ["N", 0.6658, 0.1656, 0.5829], ["N", 0.8342, 0.5058, 0.5847], ["N", 0.992, 0.8236, 0.5798], ["N", 0.9948, 0.3317, 0.5826], ["Ga", 0.1663, 0.6682, 0.5416], ["Ga", 0.3339, 0.0004, 0.5413], ["Ga", 0.1663, 0.1649, 0.5434], ["Ga", 0.3328, 0.4993, 0.5407], ["Ga", 0.5012, 0.8339, 0.5411], ["Ga", 0.4987, 0.3324, 0.542], ["Ga", 0.6638, 0.6647, 0.5423], ["Ga", 0.8347, 0.9995, 0.5431], ["Ga", 0.6667, 0.1665, 0.5416], ["Ga", 0.834, 0.5019, 0.5422], ["Ga", 0.999, 0.8329, 0.5402], ["Ga", 0.9992, 0.3328, 0.5414], ["N", 0.0, 0.5, 0.528], ["N", 0.1667, 0.8333, 0.528], ["N", 0.0, 0.0, 0.528], ["N", 0.1667, 0.3333, 0.528], ["N", 0.3333, 0.6667, 0.528], ["N", 0.3333, 0.1667, 0.528], ["N", 0.5, 0.5, 0.528], ["N", 0.6667, 0.8333, 0.528], ["N", 0.5, 0.0, 0.528], ["N", 0.6667, 0.3333, 0.528], ["N", 0.8333, 0.6667, 0.528], ["N", 0.8333, 0.1667, 0.528], ["Ga", 0.0, 0.5, 0.4864], ["Ga", 0.1667, 0.8333, 0.4864], ["Ga", 0.0, 0.0, 0.4864], ["Ga", 0.1667, 0.3333, 0.4864], ["Ga", 0.3333, 0.6667, 0.4864], ["Ga", 0.3333, 0.1667, 0.4864], ["Ga", 0.5, 0.5, 0.4864], ["Ga", 0.6667, 0.8333, 0.4864], ["Ga", 0.5, 0.0, 0.4864], ["Ga", 0.6667, 0.3333, 0.4864], ["Ga", 0.8333, 0.6667, 0.4864], ["Ga", 0.8333, 0.1667, 0.4864], ["N", 0.1667, 0.6667, 0.4727], ["N", 0.3333, 1.0, 0.4727], ["N", 0.1667, 0.1667, 0.4727], ["N", 0.3333, 0.5, 0.4727], ["N", 0.5, 0.8333, 0.4727], ["N", 0.5, 0.3333, 0.4727], ["N", 0.6667, 0.6667, 0.4727], ["N", 0.8333, 1.0, 0.4727], ["N", 0.6667, 0.1667, 0.4727], ["N", 0.8333, 0.5, 0.4727], ["N", 0.0, 0.8333, 0.4727], ["N", 1.0, 0.3333, 0.4727], ["Ga", 0.1667, 0.6667, 0.4311], ["Ga", 0.3333, 1.0, 0.4311], ["Ga", 0.1667, 0.1667, 0.4311], ["Ga", 0.3333, 0.5, 0.4311], ["Ga", 0.5, 0.8333, 0.4311], ["Ga", 0.5, 0.3333, 0.4311], ["Ga", 0.6667, 0.6667, 0.4311], ["Ga", 0.8333, 1.0, 0.4311], ["Ga", 0.6667, 0.1667, 0.4311], ["Ga", 0.8333, 0.5, 0.4311], ["Ga", 0.0, 0.8333, 0.4311], ["Ga", 1.0, 0.3333, 0.4311], ["N", 0.0, 0.5, 0.4175], ["N", 0.1667, 0.8333, 0.4175], ["N", 0.0, 0.0, 0.4175], ["N", 0.1667, 0.3333, 0.4175], ["N", 0.3333, 0.6667, 0.4175], ["N", 0.3333, 0.1667, 0.4175], ["N", 0.5, 0.5, 0.4175], ["N", 0.6667, 0.8333, 0.4175], ["N", 0.5, 0.0, 0.4175], ["N", 0.6667, 0.3333, 0.4175], ["N", 0.8333, 0.6667, 0.4175], ["N", 0.8333, 0.1667, 0.4175], ["Ga", 0.0, 0.5, 0.3759], ["Ga", 0.1667, 0.8333, 0.3759], ["Ga", 0.0, 0.0, 0.3759], ["Ga", 0.1667, 0.3333, 0.3759], ["Ga", 0.3333, 0.6667, 0.3759], ["Ga", 0.3333, 0.1667, 0.3759], ["Ga", 0.5, 0.5, 0.3759], ["Ga", 0.6667, 0.8333, 0.3759], ["Ga", 0.5, 0.0, 0.3759], ["Ga", 0.6667, 0.3333, 0.3759], ["Ga", 0.8333, 0.6667, 0.3759], ["Ga", 0.8333, 0.1667, 0.3759], ["N", 0.1667, 0.6667, 0.3622], ["N", 0.3333, 1.0, 0.3622], ["N", 0.1667, 0.1667, 0.3622], ["N", 0.3333, 0.5, 0.3622], ["N", 0.5, 0.8333, 0.3622], ["N", 0.5, 0.3333, 0.3622], ["N", 0.6667, 0.6667, 0.3622], ["N", 0.8333, 1.0, 0.3622], ["N", 0.6667, 0.1667, 0.3622], ["N", 0.8333, 0.5, 0.3622], ["N", 0.0, 0.8333, 0.3622], ["N", 1.0, 0.3333, 0.3622], ["H", 0.3333, 1.0, 0.3406], ["H", 0.1667, 0.1667, 0.3406], ["H", 0.3333, 0.5, 0.3406], ["H", 0.5, 0.8333, 0.3406], ["H", 0.6667, 0.6667, 0.3406], ["H", 0.6667, 0.1667, 0.3406], ["H", 0.8333, 0.5, 0.3406], ["H", 0.0, 0.8333, 0.3406], ["H", 1.0, 0.3333, 0.3406], ["Ga", 0.0068, 0.5121, 0.9986], ["Ga", 0.1739, 0.8404, 0.0034], ["Ga", 0.0042, 0.0017, 0.0011], ["Ga", 0.1714, 0.3358, 0.0005], ["Ga", 0.3353, 0.6716, 0.001], ["Ga", 0.339, 0.1692, 0.9999], ["Ga", 0.5026, 0.5026, 0.9995], ["Ga", 0.6664, 0.8333, 0.0018], ["Ga", 0.5036, 0.0003, 0.0006], ["Ga", 0.6701, 0.3345, 0.9994], ["Ga", 0.8346, 0.6679, 0.9993], ["Ga", 0.8355, 0.1675, 0.9993], ["N", 0.1708, 0.6715, 0.0148], ["N", 0.3419, 0.0072, 0.015], ["N", 0.1717, 0.1692, 0.014], ["N", 0.3361, 0.5038, 0.0137], ["N", 0.5002, 0.8357, 0.0152], ["N", 0.5038, 0.3371, 0.0131], ["N", 0.6686, 0.6664, 0.0139], ["N", 0.8374, 0.0024, 0.0135], ["N", 0.6712, 0.1683, 0.0137], ["N", 0.8357, 0.502, 0.0133], ["N", 0.0015, 0.8331, 0.0139], ["N", 0.0029, 0.3385, 0.0114], ["Ga", 0.167, 0.6665, 0.0558], ["Ga", 0.3354, 0.0018, 0.0559], ["Ga", 0.1678, 0.1671, 0.0553], ["Ga", 0.3341, 0.5007, 0.0552], ["Ga", 0.4995, 0.8338, 0.0559], ["Ga", 0.5007, 0.334, 0.0548], ["Ga", 0.6669, 0.666, 0.0552], ["Ga", 0.8339, 0.0006, 0.0552], ["Ga", 0.6672, 0.167, 0.055], ["Ga", 0.8335, 0.5002, 0.0547], ["Ga", 0.9992, 0.8326, 0.0554], ["Ga", 0.0001, 0.3343, 0.0543], ["N", 0.0, 0.5, 0.0689], ["N", 0.1667, 0.8333, 0.0689], ["N", 0.0, 0.0, 0.0689], ["N", 0.1667, 0.3333, 0.0689], ["N", 0.3333, 0.6667, 0.0689], ["N", 0.3333, 0.1667, 0.0689], ["N", 0.5, 0.5, 0.0689], ["N", 0.6667, 0.8333, 0.0689], ["N", 0.5, 0.0, 0.0689], ["N", 0.6667, 0.3333, 0.0689], ["N", 0.8333, 0.6667, 0.0689], ["N", 0.8333, 0.1667, 0.0689], ["Ga", 0.0, 0.5, 0.1105], ["Ga", 0.1667, 0.8333, 0.1105], ["Ga", 0.0, 0.0, 0.1105], ["Ga", 0.1667, 0.3333, 0.1105], ["Ga", 0.3333, 0.6667, 0.1105], ["Ga", 0.3333, 0.1667, 0.1105], ["Ga", 0.5, 0.5, 0.1105], ["Ga", 0.6667, 0.8333, 0.1105], ["Ga", 0.5, 0.0, 0.1105], ["Ga", 0.6667, 0.3333, 0.1105], ["Ga", 0.8333, 0.6667, 0.1105], ["Ga", 0.8333, 0.1667, 0.1105], ["N", 0.1667, 0.6667, 0.1241], ["N", 0.3333, 1.0, 0.1241], ["N", 0.1667, 0.1667, 0.1241], ["N", 0.3333, 0.5, 0.1241], ["N", 0.5, 0.8333, 0.1241], ["N", 0.5, 0.3333, 0.1241], ["N", 0.6667, 0.6667, 0.1241], ["N", 0.8333, 1.0, 0.1241], ["N", 0.6667, 0.1667, 0.1241], ["N", 0.8333, 0.5, 0.1241], ["N", 0.0, 0.8333, 0.1241], ["N", 1.0, 0.3333, 0.1241], ["Ga", 0.1667, 0.6667, 0.1657], ["Ga", 0.3333, 1.0, 0.1657], ["Ga", 0.1667, 0.1667, 0.1657], ["Ga", 0.3333, 0.5, 0.1657], ["Ga", 0.5, 0.8333, 0.1657], ["Ga", 0.5, 0.3333, 0.1657], ["Ga", 0.6667, 0.6667, 0.1657], ["Ga", 0.8333, 1.0, 0.1657], ["Ga", 0.6667, 0.1667, 0.1657], ["Ga", 0.8333, 0.5, 0.1657], ["Ga", 0.0, 0.8333, 0.1657], ["Ga", 1.0, 0.3333, 0.1657], ["N", 0.0, 0.5, 0.1794], ["N", 0.1667, 0.8333, 0.1794], ["N", 0.0, 0.0, 0.1794], ["N", 0.1667, 0.3333, 0.1794], ["N", 0.3333, 0.6667, 0.1794], ["N", 0.3333, 0.1667, 0.1794], ["N", 0.5, 0.5, 0.1794], ["N", 0.6667, 0.8333, 0.1794], ["N", 0.5, 0.0, 0.1794], ["N", 0.6667, 0.3333, 0.1794], ["N", 0.8333, 0.6667, 0.1794], ["N", 0.8333, 0.1667, 0.1794], ["Ga", 0.0, 0.5, 0.221], ["Ga", 0.1667, 0.8333, 0.221], ["Ga", 0.0, 0.0, 0.221], ["Ga", 0.1667, 0.3333, 0.221], ["Ga", 0.3333, 0.6667, 0.221], ["Ga", 0.3333, 0.1667, 0.221], ["Ga", 0.5, 0.5, 0.221], ["Ga", 0.6667, 0.8333, 0.221], ["Ga", 0.5, 0.0, 0.221], ["Ga", 0.6667, 0.3333, 0.221], ["Ga", 0.8333, 0.6667, 0.221], ["Ga", 0.8333, 0.1667, 0.221], ["N", 0.1667, 0.6667, 0.2346], ["N", 0.3333, 1.0, 0.2346], ["N", 0.1667, 0.1667, 0.2346], ["N", 0.3333, 0.5, 0.2346], ["N", 0.5, 0.8333, 0.2346], ["N", 0.5, 0.3333, 0.2346], ["N", 0.6667, 0.6667, 0.2346], ["N", 0.8333, 1.0, 0.2346], ["N", 0.6667, 0.1667, 0.2346], ["N", 0.8333, 0.5, 0.2346], ["N", 0.0, 0.8333, 0.2346], ["N", 1.0, 0.3333, 0.2346], ["H", 0.3333, 1.0, 0.2563], ["H", 0.1667, 0.1667, 0.2563], ["H", 0.3333, 0.5, 0.2563], ["H", 0.5, 0.8333, 0.2563], ["H", 0.6667, 0.6667, 0.2563], ["H", 0.6667, 0.1667, 0.2563], ["H", 0.8333, 0.5, 0.2563], ["H", 0.0, 0.8333, 0.2563], ["H", 1.0, 0.3333, 0.2563], ["O", 0.9745, 0.0283, 0.7251], ["B", 0.8864, 0.208, 0.9345], ["Ti", 0.9456, 0.8063, 0.6871], ["O", 0.5199, 0.1854, 0.7286], ["O", 0.3439, 0.9882, 0.9072], ["O", 0.3549, 0.3088, 0.8587], ["O", 0.4055, 0.7161, 0.6891], ["Ti", 0.067, 0.1731, 0.8917], ["O", 0.252, 0.2842, 0.6722], ["O", 0.6354, 0.1161, 0.9134], ["O", 0.4724, 0.0611, 0.7731], ["O", 0.8265, 0.1325, 0.9596], ["O", 0.6562, 0.5678, 0.8177], ["N", 0.3572, 0.5766, 0.8559], ["O", 0.6281, 0.7169, 0.8691], ["N", 0.9745, 0.6781, 0.6713], ["Ti", 0.7691, 0.154, 0.8848], ["Ti", 0.1548, 0.7312, 0.9406], ["O", 0.5051, 0.2942, 0.8244], ["B", 0.1539, 0.4226, 0.7031], ["O", 0.9624, 0.0924, 0.6668], ["B", 0.4537, 0.9775, 0.7966], ["Ti", 0.5281, 0.4016, 0.7909], ["O", 0.3599, 0.6626, 0.6318], ["O", 0.1913, 0.3244, 0.9616], ["N", 0.0656, 0.8252, 0.9226], ["O", 0.6344, 0.1777, 0.6866], ["B", 0.7502, 0.7978, 0.6481], ["O", 0.5231, 0.9853, 0.635], ["B", 0.3154, 0.8643, 0.8924], ["O", 0.7724, 0.7826, 0.6754], ["O", 0.2612, 0.1697, 0.7226], ["O", 0.7245, 0.0004, 0.8653], ["O", 0.8845, 0.7864, 0.846], ["Ti", 0.24, 0.5464, 0.8851], ["B", 0.3718, 0.9888, 0.8472], ["O", 0.8425, 0.802, 0.6268], ["O", 0.51, 0.6704, 0.727], ["Ti", 0.8747, 0.8646, 0.7522], ["O", 0.9103, 0.7948, 0.7855], ["O", 0.658, 0.3682, 0.7744], ["N", 0.1505, 0.1729, 0.8177], ["Ti", 0.5365, 0.1721, 0.9399], ["O", 0.8179, 0.6591, 0.9601], ["O", 0.7847, 0.2138, 0.7372], ["O", 0.9058, 0.3368, 0.9291], ["B", 0.6469, 0.7711, 0.8962], ["N", 0.0884, 0.3983, 0.8209], ["O", 0.6605, 0.809, 0.82], ["Ti", 0.7933, 0.886, 0.8496], ["O", 0.4007, 0.4121, 0.633], ["O", 0.5325, 0.5244, 0.7628], ["O", 0.5271, 0.0114, 0.9608], ["N", 0.1425, 0.3478, 0.8785], ["B", 0.2828, 0.3586, 0.6484], ["O", 0.3851, 0.1365, 0.6363], ["B", 0.3934, 0.629, 0.7117], ["O", 0.8352, 0.3027, 0.8619], ["O", 0.7778, 0.8081, 0.9073], ["Ti", 0.3414, 0.1071, 0.7484], ["O", 0.3724, 0.9807, 0.8186], ["Ti", 0.4659, 0.6646, 0.9428], ["Ti", 0.8693, 0.7228, 0.9241], ["B", 0.5842, 0.6289, 0.7437], ["O", 0.3278, 0.6799, 0.9613], ["O", 0.114, 0.9808, 0.6804], ["O", 0.8306, 0.5529, 0.9103], ["Ti", 0.978, 0.456, 0.8428], ["Ti", 0.6499, 0.9573, 0.9396], ["O", 0.3368, 0.8709, 0.8639], ["Ti", 0.6613, 0.2119, 0.7632], ["O", 0.4765, 0.498, 0.9598], ["O", 0.9226, 0.5595, 0.822], ["N", 0.3391, 0.2243, 0.778], ["O", 0.2739, 0.5068, 0.7182], ["B", 0.2355, 0.1909, 0.7963], ["O", 0.7274, 0.1592, 0.794], ["B", 0.1043, 0.4473, 0.6499], ["Ti", 0.8501, 0.6738, 0.8154], ["Ti", 0.1687, 0.0047, 0.9412], ["O", 0.6408, 0.8163, 0.6385], ["O", 0.5175, 0.9007, 0.7972], ["N", 0.025, 0.2712, 0.7708], ["Ti", 0.6466, 0.1729, 0.6489], ["O", 0.1964, 0.1652, 0.9176], ["O", 0.2089, 0.9216, 0.7488], ["B", 0.5126, 0.1376, 0.7015], ["O", 0.3876, 0.0485, 0.6895], ["B", 0.0201, 0.0894, 0.8304], ["O", 0.1653, 0.3721, 0.6359], ["O", 0.8892, 0.0272, 0.8187], ["B", 0.8917, 0.1332, 0.6538], ["N", 0.0193, 0.5723, 0.9598], ["O", 0.267, 0.7423, 0.9075], ["O", 0.9884, 0.7953, 0.7264], ["B", 0.1229, 0.8176, 0.7305], ["O", 0.2218, 0.8804, 0.965], ["N", 0.6731, 0.3262, 0.9588], ["Ti", 0.2629, 0.9904, 0.6581], ["O", 0.3419, 0.5027, 0.9177], ["O", 0.0492, 0.5098, 0.6339], ["O", 0.4704, 0.2327, 0.909], ["B", 0.0547, 0.3381, 0.795], ["B", 0.4239, 0.2458, 0.8473], ["O", 0.2699, 0.8183, 0.6564], ["O", 0.3544, 0.1646, 0.9599], ["Ti", 0.9181, 0.1622, 0.7423], ["Ti", 0.4426, 0.8012, 0.6546], ["O", 0.6743, 0.3296, 0.6341], ["Ti", 0.5269, 0.6283, 0.833], ["O", 0.0378, 0.9978, 0.9628], ["N", 0.627, 0.8178, 0.9632], ["N", 0.4011, 0.1159, 0.8618], ["Ti", 0.3214, 0.3492, 0.9377], ["O", 0.1648, 0.739, 0.7153], ["O", 0.0698, 0.2848, 0.7119], ["N", 0.8187, 0.1735, 0.6377], ["O", 0.0064, 0.0564, 0.8598], ["N", 0.1151, 0.4758, 0.6791], ["Ti", 0.2545, 0.3844, 0.8405], ["Ti", 0.126, 0.1489, 0.6994], ["Ti", 0.8463, 0.4588, 0.9403], ["O", 0.3984, 0.4729, 0.8125], ["N", 0.5518, 0.7979, 0.9125], ["O", 0.0928, 0.5637, 0.8702], ["O", 0.7269, 0.7095, 0.7397], ["N", 0.7914, 0.974, 0.7627], ["Ti", 0.7159, 0.9883, 0.7959], ["B", 0.4041, 0.1178, 0.8918], ["O", 0.1335, 0.9371, 0.6255], ["Ti", 0.1262, 0.6642, 0.679], ["N", 0.8955, 0.1284, 0.9112]]}, "definitions": "The barrier for holes is the channel's valence edge less the insulator's, and that for electrons is the insulator's conduction edge less the channel's. By our own rule, the glass's valence edge passes over one filled level for every 20 anions, which in oxides usually puts it 0.2 to 0.7 eV under the highest, and with nitrogen can put it further. Its conduction edge passes over up to as many empty levels that are spread over fewer than ten atoms.", "run_times": ["r²SCAN and HSE06 on the channel's crystal (4 atoms): 11 s on 16 vCPUs (Intel Xeon).", "melt, quench and vibrations of the glass with PET-MAD, 6 runs (119 atoms): 1,343 to 1,456 s each on 4 vCPUs (Intel Xeon).", "r²SCAN relaxation of the glass in the DFT code, 6 runs (119 atoms): 259 to 943 s each on 16 vCPUs (AMD EPYC, Intel Xeon).", "levels of the glass in the DFT code, once with HSE06 and twice with dielectric-dependent PBE0, 6 runs (119 atoms): 403 to 967 s each on 16 vCPUs (AMD EPYC, Intel Xeon).", "melt and quench of the insulator on the channel with PET-MAD, 10 runs (300 atoms): 793 to 1,787 s each on 16 vCPUs (AMD EPYC, Intel Xeon).", "r²SCAN relaxation of the stack in the DFT code, 10 runs (390 atoms): 435 to 872 s each on 16 vCPUs (AMD EPYC, Intel Xeon)."]}